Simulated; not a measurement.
{"formula": "NiRh2Pt", "space_group": "I-4m2", "property": "optical response and colour of a metal", "method": {"name": "r²SCAN", "program": "dft", "known_error": "In our tests on 21 metals, its reflectance near 633 nm missed the measured one by 4 percentage points in the median, but by 19 to 28 in copper, TiN and AuAl₂, and in an earlier test by 38 in VN."}, "notes": ["The spectrum is that of independent particles, without local fields or spin–orbit coupling. The free electrons' damping isn't calculated, but taken as 0.1 eV. The transitions between bands are smeared by 0.1 eV, and their lifetimes, which would smooth peaks and dips, are left out.", "A reflectance is a flat surface's at normal incidence, and the colour is that of its mirror reflection in daylight. They and ε are means over polarisations. The film is free-standing and has that mean ε, and the sunlight is AM1.5G. The sphere is far smaller than the wavelength, and a value for a range is a mean over photon energy.", "These are the figures of the magnetic order that is given, and can change much with that order. The plasma energy and colour can be far off if the moments are false.", "The lowest plasmon is taken as the first energy at which ε₁ rises through zero with an ε₂ under 2, or under 5 if that zero is sharp.", "The remaining notes are on the crystal's structure and ground state.", "r²SCAN can give a metal moments that are too large, or that the real one lacks, and can choose the wrong order."], "values": {"unscreened_plasma_energy_of_free_electrons_eV": 5.48, "least_unscreened_plasma_energy_over_polarisations_eV": 4.49, "polarisation_of_plasmon_and_onset": "across c", "lowest_plasmon_eV": null, "interband_onset_eV": null, "reflectance_percent": {"450 nm": 72, "550 nm": 79, "633 nm": 79, "650 nm": 79}, "permittivity_at_633_nm": {"ε1": -31, "ε2": 34}, "interband_ε2": {"0.5 eV": 166, "0.75 eV": 101, "1 eV": 75, "1.25 eV": 73, "1.5 eV": 54, "2 eV": 32, "3 eV": 14, "5 eV": 4.8}, "plasmonic_quality_−ε1/ε2_at_633_nm": 0.91, "colour_CIELAB": {"L*": 91, "a*": -1, "b*": 4, "C*": 5}, "sunlight_absorbed_by_an_opaque_piece_percent": 22, "daylight_through_a_10_nm_film_percent": 12, "width_of_hyperbolic_range_eV": 0.0, "absorption_of_a_small_sphere_in_water_um2_per_um3": {"400 to 700 nm": 8.6, "700 to 1350 nm": 1.9}, "mean_interband_ε2_from_800_to_2500_nm": 87}, "structure": {"cell": {"a": 3.779, "c": 7.54}, "sites": [["Ni", "2a", 0, 0, 0], ["Rh", "2b", 0, 0, 0.5], ["Rh", "2c", 0, 0.5, 0.25], ["Pt", "2d", 0, 0.5, 0.75]], "relaxed_in": "r²SCAN", "starting_structure": "a calculated one from the Alexandria database"}, "ground_state": {"method": "r²SCAN", "program": "dft", "energy_above_hull_meV_per_atom": 28, "magnetic_order": "ferromagnetic"}, "notes_on_the_results": {"notes": ["The free electrons' plasma energy is 5.48 eV (5.9 across c and 4.5 along c). The plasmon is given for light polarised across c, where the crystal conducts best. That polarisation's ε₁ first rises through zero at 8.39 eV, but with an ε₂ of 2.2 that is too damped to count as a plasmon. With such a loss a zero counts only if its width is under a fifth of its energy, and this one's width is 2.88 eV. That polarisation has no plasmon up to 24 eV.", "For light polarised across c, the ε₂ of the transitions between bands is already over 1 at 0.3 eV, the lowest energy that is looked at, so no onset is given.", "The absorption of a small sphere of it in water has no strong, clear peak between 0.5 and 5 eV, but rises to 103 μm² per μm³ by 5 eV. The sphere's plasmon needs ε₁ near −3.5 and a small ε₂."]}, "run_times": {"this_property": ["r²SCAN single point with independent-particle optics (4 atoms, 3,888 k-points, 972-point k-mesh for the optics, 75 bands, k·p interpolation between the k-points, spin-polarised): 2.3 min on 4 vCPUs (AMD EPYC)."]}}